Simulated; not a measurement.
{"formula": "Y10IrAl3", "space_group": "P6_3/mmc", "property": "surface energy and work function", "of": {"face": "(0 0 0 1)", "termination": "half a plane of Y, with 3 Y at 0.57 Å beneath it as cut"}, "method": {"name": "r²SCAN on a slab", "program": "dft", "known_error": "In our r²SCAN tests, work functions were 0.2 eV too low on average and up to 0.7 (37 faces of 16 crystals), and five elements' mean surface energies within 21% of measurement; compounds' are untested."}, "notes": ["The surface stress is rough: in our test on one face of a metal, it went from 0.8 to 1.9 N/m with the mesh and the thickness.", "The cut leaves half of one plane on each side, and a face that ends in a whole plane can have very different values.", "The cut breaks 26.1 Y–Y (3.51 to 3.65 Å) and 11.2 Y–Al (3.06 to 3.37 Å) bonds per nm², for the two new faces together.", "The slab is bare and stoichiometric. A learned potential (PET-OMat) chose its cut and starting positions, from which r²SCAN relaxed it. A reconstruction may have been missed, and no other thickness was tried.", "The values leave out spin–orbit coupling."], "values": {"surface_energy_J_per_m2": 1.21, "work_function_eV": 2.88, "tensile_surface_stress_averaged_over_directions_N_per_m": 0.5, "outer_atoms_move_out_from_slab_middle_A": {"Y": -0.21}}, "structure": {"cell": {"a": 9.643, "c": 9.621}, "sites": [["Y", "2a", 0, 0, 0], ["Y", "6h", 0.541, 0.082, 0.25], ["Y", "12k", 0.2074, 0.4148, 0.0597], ["Ir", "2c", "1/3", "2/3", 0.25], ["Al", "6h", 0.8871, 0.7742, 0.25]], "relaxed_in": "r²SCAN", "starting_structure": "a calculated one from the Materials Cloud three-dimensional crystals database, as copied in the data set Massive Atomic Diversity", "slab": {"atoms": 112, "thickness_A": 19.2, "surface_cell": {"a": 9.64, "b": 16.7, "gamma": 90.0}}}, "ground_state": {"method": "r²SCAN", "program": "dft", "energy_above_hull_meV_per_atom": 8, "magnetic_order": "none"}, "notes_on_the_results": {"notes": ["Another cut of this face gives 1.23 J/m², as the mean of its two sides."]}, "run_times": {"this_property": ["The learned potential PET-OMat, first guess at the structure, which DFT may not use (28 atoms): 7 s on 4 vCPUs (Intel Xeon).", "The learned potential PET-OMat, screening and relaxations of candidate slabs, 3 runs (at most 112 atoms): from 76 s (1 face) to 7.2 min (13 faces) on 16 vCPUs, summing to 11 min.", "r²SCAN relaxation in a fixed cell, 7 runs (cell with vacuum): from 91 s (56 atoms, 16 k-points, 6 steps) to 5.4 min (112 atoms, 12 k-points, 8 steps) on 16 vCPUs (AMD EPYC), summing to 20 min.", "r²SCAN single point, 12 runs: from 24 s (28 atoms, 252 k-points) to 4.4 min (112 atoms, 24 k-points, cell with vacuum) on 16 vCPUs (AMD EPYC), summing to 25 min.", "Together these used 15 vCPU-hours.", "These runs were for 7 cuts of its faces together."]}}